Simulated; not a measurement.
{"formula": "Ta2NbRu3", "space_group": "P4/mmm", "property": "optical response and colour of a metal", "method": {"name": "r²SCAN", "program": "dft", "known_error": "In our tests on 21 metals, its reflectance near 633 nm missed the measured one by 4 percentage points in the median, but by 19 to 28 in copper, TiN and AuAl₂, and in an earlier test by 38 in VN."}, "notes": ["The spectrum is that of independent particles, without local fields or spin–orbit coupling. The free electrons' damping isn't calculated, but taken as 0.1 eV. The transitions between bands are smeared by 0.1 eV, and their lifetimes, which would smooth peaks and dips, are left out.", "A reflectance is a flat surface's at normal incidence, and the colour is that of its mirror reflection in daylight. They and ε are means over polarisations. The film is free-standing and has that mean ε, and the sunlight is AM1.5G. The sphere is far smaller than the wavelength, and a value for a range is a mean over photon energy. The dip is the lowest clear local minimum from 390 to 750 nm, and its place is only rough.", "The lowest plasmon is taken as the first energy at which ε₁ rises through zero with an ε₂ under 2, or under 5 if that zero is sharp. The strongest peak of energy loss can lie far higher. Over 8 eV ε₁ often grazes zero, so the plasmon can be many eV wide, and another zero could have counted. Its energy hasn't been tested against measurement."], "structure": {"cell": {"a": 3.063, "c": 10.171}, "sites": [["Ta", "2g", 0, 0, 0.3349], ["Nb", "1a", 0, 0, 0], ["Ru", "1d", 0.5, 0.5, 0.5], ["Ru", "2h", 0.5, 0.5, 0.1885]], "relaxed_in": "r²SCAN", "starting_structure": "a calculated one from the Alexandria database"}, "values": {"unscreened_plasma_energy_of_free_electrons_eV": 4.2, "least_unscreened_plasma_energy_over_polarisations_eV": 3.46, "polarisation_of_plasmon_and_onset": "across c", "lowest_plasmon_eV": 15.72, "interband_onset_eV": null, "reflectance_percent": {"450 nm": 55, "550 nm": 52, "633 nm": 54, "650 nm": 54}, "permittivity_at_633_nm": {"ε1": 7.6, "ε2": 26}, "dip_in_reflectance": {"wavelength_nm": 520, "reflectance_percent": 52}, "interband_ε2": {"0.5 eV": 74, "0.75 eV": 69, "1 eV": 44, "1.25 eV": 38, "1.5 eV": 30, "2 eV": 26, "3 eV": 28, "5 eV": 16}, "colour_CIELAB": {"L*": 78, "a*": 2, "b*": -2, "C*": 3}, "sunlight_absorbed_by_an_opaque_piece_percent": 40, "daylight_through_a_10_nm_film_percent": 17, "width_of_hyperbolic_range_eV": 0.0, "absorption_of_a_small_sphere_in_water_um2_per_um3": {"400 to 700 nm": 8.4, "700 to 1350 nm": 4.2}, "mean_interband_ε2_from_800_to_2500_nm": 51}, "ground_state": {"method": "r²SCAN", "program": "dft", "energy_above_hull_meV_per_atom": 46, "magnetic_order": "none"}, "notes_on_the_results": {"notes": ["The free electrons' plasma energy is 4.20 eV (4.5 across c and 3.5 along c). The plasmon is given for light polarised across c, where the crystal conducts best. That polarisation's ε₁ first rises through zero at 1.06 eV, but with an ε₂ of 40 that is too damped to count as a plasmon. The lowest zero that is sharp, or has little loss, is the plasmon at 15.72 eV.", "Up to 8 eV, the mean ε₂ of the transitions between bands has a local peak of 78 at 0.6 eV. For light polarised across c, the ε₂ of the transitions between bands is already over 1 at 0.3 eV, the lowest energy that is looked at, so no onset is given. A clear window, in which it stays under 1 just above the plasmon, is looked for only where the plasmon lies under 5 eV.", "At 633 nm, depending on the polarisation, it reflects 57% across c and 48% along c, a contrast of 9 points.", "The absorption of a small sphere of it in water has no strong, clear peak between 0.5 and 5 eV, but rises to 33 μm² per μm³ by 5 eV. The sphere's plasmon needs ε₁ near −3.5 and a small ε₂.", "From 3.11 eV to 3.74 eV, ε₁ is negative for one polarisation and positive for another, and that is the widest of several such stretches. But to count as hyperbolic it has to be larger in size than ε₂ in both, and no such range is 0.05 eV wide. Within that stretch it comes nearest at 3.27 eV, where ε is −3.7 + 28i across c and 3.7 + 29i along c."]}, "run_times": {"this_property": ["r²SCAN single point with independent-particle optics (6 atoms, 588 k-points, 147-point k-mesh for the optics, 105 bands, k·p interpolation between the k-points): 53 s on 4 vCPUs (Intel Xeon)."]}}